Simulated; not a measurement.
{"step": "NH3* → NH2* + H*", "covered_by": "chd*, 2 in the cell, or 1.2 a nm²", "abbreviations": {"chd": "1,3-cyclohexadiene, C6H8"}, "face": "Ru(10-15)", "about": "Part of a network of reactions for the thermal atomic layer deposition of Ru on itself. The slab was cut from the crystal at rev-vdW-DF2's lattice (a = 2.711, c = 4.276 Å), and is 7.2 Å thick, with its lowest 50% of atoms held. It has narrow (0001) terraces, between steps of both close-packed sorts. In rev-vdW-DF2's tests of this slab with Cl, CO and an adatom, a finer k-mesh than the energies' moved an energy of adsorption by up to 0.01 eV (0.6%), a wider cell (where the site was the same) by 0.01 eV (0.6%), and more held layers by 0.13 eV (7.0%), where the percentages are of those energies' mean size.", "method": "Plane-wave PAW DFT in our DFT code. rev-vdW-DF2 made the structures and vibrations, from starts that learned potentials proposed, and r²SCAN+rVV10, optB88-vdW and RPBE are single points on those structures. optB88-vdW is close kin to rev-vdW-DF2, so their agreement shows little. RPBE has no dispersion, so it binds large fragments too weakly, to the slab and to each other. A star marks what is adsorbed. Energies are electronic, with no zero-point energy unless they say so. PET-MAD ran with D3 dispersion. The slab is Ru100, with its lowest 50 atoms held, in a cell of 1.69 nm² by 25 Å, with a dipole correction. Its k-mesh is 2×2 shifted for structures and 2×2 shifted for energies, which are extrapolated from a Gaussian smearing of 0.2 eV. Each energy had a search for lower electronic states. rev-vdW-DF2's also tested for a magnet, and the other methods have spin only where it found one. In a bond or a structure the slab's atoms are marked (s) and the layer's (l), and z is from the slab's highest atom under the layer alone. Atoms count as bonded within 1.22 times the sum of their covalent radii plus 0.1 Å, and hollows of different stacking aren't told apart. Wavenumbers are with the slab held still, so by the reduced mass the stretch of a bond to one of its atoms is too low, by up to about half where that atom is much the lighter. The layer is held still too, so the stretch of a heavy atom's bond to one of its light atoms can be several times too low. The layer's copies are spectators, and whatever the equation names is added to them. Every structure has that same count, which stay whole on the slab but are arranged anew, and its energy is taken against the layer alone, as its own search arranged it, which needn't be the lowest way. What is added can squeeze the spectators into the rest of a small cell, which can cost more than on a wide face at this coverage. Only a metal atom that is added, bare or in a complex, may bond to spectators, and not if one of its ligands is their like. Any other bond to one counts as another species, and so as another step. Whether such a layer would form, or last at a process's temperature, isn't tested here. Each reactant and product is at its lowest found, in a cell of its own with the whole layer.", "the_layer_alone_in_rev-vdW-DF2": {"copies_by_their_bonds": {"C to 1 Ru (×4)": 2}}, "search": "The learned potential PET-MAD began 18 scans and 40 guesses with the bonds half made, tried tops in 112 further arrangements of the spectators, and refined the lowest. DFT tried 3 of its lowest paths, and a lower one may exist. Moves between sites, of the spectators too, are taken to be faster than the step.", "known_errors": ["Against 15 barriers of small molecules on Ru, Rh, Ir and NiAl, derived from measurements (three are those of functionals that match molecular beams, one of them RPBE), the mean absolute error was 0.41 eV (46% of the mean size) in rev-vdW-DF2, 0.50 (55%) in r²SCAN+rVV10, 0.35 (39%) in optB88-vdW and 0.16 (18%) in RPBE. On average rev-vdW-DF2 put the 7 from the gas 0.56 eV (77%) too low, the 5 splittings on the surface 0.29 eV (31%) too low and the 3 recombinations 0.28 eV (22%) too high. In rev-vdW-DF2, 29 differences between them of over 0.2 eV (0.87 on average) were 58% off, and 86% had the right sign. So rev-vdW-DF2 missed our pass mark (0.2 eV and 25%, with differences under 50% off and 85% right in sign). RPBE met it. Trends between faces are barely tested. No measured case had a halogen, a precursor or a large ligand, or was on Mo or a silicide.", "That check is of clean faces. Among spectators only two values were checked, water's binding among O on Ru and CO's barrier to burning among O on Rh (with 0.44 of a layer, against the measured 0.5), and the mean absolute error was 0.18 eV (20% of the mean size) in rev-vdW-DF2, 0.33 (37%) in r²SCAN+rVV10, 0.18 (21%) in optB88-vdW and 0.27 (30%) in RPBE. These are too few for a pass.", "A lower arrangement may exist. A fragment that is no step's reactant has seldom had such a start.", "Of 161 random states and tops on covered faces, a search twice as long from another seed found one lower by over 0.1 eV for 29 (18%), by 1.12 eV at most, and only a higher one for 25. It found one for 1 of the 2 that had none.", "In 14 random cases with no spin in the narrower cells, VASP's r²SCAN+rVV10 gave the saddles' heights over their two ends within 0.008 eV of this program's on average (1.0% of their mean size), and 0.04 eV at worst."], "outcome": "The top is a saddle that was converged on DFT's forces, with a negative curvature along its mode. DFT relaxations from its two sides gave the structures before and after it. Those could stop at 0.05 eV/Å, so either may be a shelf and no true minimum.", "top_above_the_reactants_eV": {"covered": {"rev-vdW-DF2": 0.91, "r²SCAN+rVV10": 0.92, "optB88-vdW": 1.02, "RPBE": 1.21, "range": "0.30 eV, 30% of their mean size (0.11 eV without RPBE)"}, "clean": {"rev-vdW-DF2": 0.84, "r²SCAN+rVV10": 0.86, "optB88-vdW": 0.89, "RPBE": 0.94}}, "top_above_the_free_molecule_eV": {"covered": {"rev-vdW-DF2": -0.17, "r²SCAN+rVV10": -0.26, "optB88-vdW": -0.07, "RPBE": 0.59, "range": "0.85 eV, 312% of their mean size (0.19 eV without RPBE)", "signs": "differ, but only by RPBE's"}, "clean": {"rev-vdW-DF2": -0.5, "r²SCAN+rVV10": -0.62, "optB88-vdW": -0.45, "RPBE": 0.09}}, "top_above_the_products_eV": {"covered": {"rev-vdW-DF2": 1.57, "r²SCAN+rVV10": 1.69, "optB88-vdW": 1.63, "RPBE": 1.72, "range": "0.15 eV, 9% of their mean size (0.12 eV without RPBE)"}, "clean": {"rev-vdW-DF2": 1.42, "r²SCAN+rVV10": 1.5, "optB88-vdW": 1.45, "RPBE": 1.45}}, "reaction_energy_eV": {"covered": {"rev-vdW-DF2": -0.66, "r²SCAN+rVV10": -0.77, "optB88-vdW": -0.6, "RPBE": -0.51, "range": "0.26 eV, 41% of their mean size (0.17 eV without RPBE)", "signs": "agree"}, "clean": {"rev-vdW-DF2": -0.58, "r²SCAN+rVV10": -0.64, "optB88-vdW": -0.56, "RPBE": -0.51}}, "rise_of_the_top_from_the_clean_face_eV": {"rev-vdW-DF2": 0.34, "r²SCAN+rVV10": 0.36, "optB88-vdW": 0.38, "RPBE": 0.5, "range": "0.16 eV, 41% of their mean size (0.04 eV without RPBE)", "signs": "agree"}, "rates": {"about": "By transition-state theory, at kT/h over the highest in free energy of the top and the two sides, with no tunnelling, diffusion or count of equivalent paths. Where two fragments meet, a constant is per site, and is to be multiplied by both coverages. The adsorbate's atoms vibrate harmonically on a rigid slab, with imaginary modes and those under 50 cm⁻¹ raised to that, which understates the entropy of what is loosely bound. They leave out the layer's own vibrations and the entropy of its arrangements.", "°C": [200, 300, 400], "forward": {"rev-vdW-DF2_zero_point_change_to_the_top_eV": -0.17, "rev-vdW-DF2_prefactor_over_the_top_at_300_°C_per_s": "1.3e+12", "log10_rate_constant_per_s": {"rev-vdW-DF2": [4.2, 5.6, 6.6], "r²SCAN+rVV10": [4.1, 5.5, 6.5], "optB88-vdW": [3.0, 4.6, 5.7], "RPBE": [1.1, 3.0, 4.4], "range": [3.1, 2.6, 2.2], "range_without_RPBE": [1.2, 1.0, 0.9]}}, "backward": {"rev-vdW-DF2_zero_point_change_to_the_top_eV": -0.02, "rev-vdW-DF2_prefactor_over_the_top_at_300_°C_per_s": "1.9e+13", "log10_rate_constant_per_s": {"rev-vdW-DF2": [-3.4, -0.4, 1.7], "r²SCAN+rVV10": [-4.6, -1.4, 0.8], "optB88-vdW": [-3.9, -0.9, 1.3], "RPBE": [-4.9, -1.7, 0.6], "range": [1.5, 1.3, 1.1], "range_without_RPBE": [1.2, 1.0, 0.9]}}, "from_the_gas": {"about": "Of an ideal gas that is trapped at every collision, and then either leaves or takes this step, on 15 sites a nm². It assumes a free way to where the path begins, which may be a ready hole in the layer, so the real chance may be orders of magnitude lower.", "collisions_per_site_and_s_at_10_Pa": [20000.0, 18000.0, 16000.0], "log10_chance_per_collision_if_the_way_in_is_free": {"rev-vdW-DF2": [-0.6, -0.9, -1.1], "r²SCAN+rVV10": [-0.1, -0.3, -0.5], "optB88-vdW": [-1.6, -1.7, -1.8], "RPBE": [-8.5, -7.5, -6.7], "range": [8.4, 7.2, 6.2], "range_without_RPBE": [1.5, 1.4, 1.3]}}}, "in_rev-vdW-DF2": {"apart": {"NH3*": "N to 1 Ru", "H*": "H to 3 Ru", "NH2*": "N to 2 Ru"}, "along_the_path": {"before": {"eV_against_the_top_on_the_structures_mesh": -0.78, "parting_N1–H2_Å": 1.02, "bonded": "N to 1 Ru"}, "top": {"eV_against_the_top_on_the_structures_mesh": 0.0, "parting_N1–H2_Å": 1.41, "bonded": "N to 2 Ru; H to 1 Ru"}, "after": {"eV_against_the_top_on_the_structures_mesh": -1.44, "parting_N1–H2_Å": 2.83, "bonded": "N to 2 Ru; H to 2 Ru"}}, "at_the_top": {"bonds_to_the_slab_Å": {"N1–Ru(s)": [2.15, 2.28], "H2–Ru(s)": [1.72]}, "own_bonds_Å": {"N1–H3": 1.02, "N1–H4": 1.03}, "bader_charge_e": -0.15, "bader_charges_e": {"N1": -0.99, "H2": 0.08, "H3": 0.38, "H4": 0.38}, "work_function_eV": {"the_layer_alone": 4.21, "with_it": 3.91}, "wavenumbers_cm-1": "1171i 85 219 367 430 571 897 998 1468 1639 3325 3424", "to_the_nearest_spectators_Å": ["H4–H(l) 2.59", "N1–H(l) 3.45"], "structure_Å": "N1 0.00 0.00 1.56; H2 0.54 -1.30 1.48; H3 0.51 0.34 2.39; H4 -0.94 -0.31 1.85; Ru(s) -0.12 1.32 -0.13; Ru(s) 1.15 -1.04 -0.10; H(l) -1.84 -2.69 1.40; H(l) -0.25 3.35 2.36"}}, "notes": ["Some of the clean face's values are from a cell of another width."], "doubts": ["The barrier to getting through the layer from the gas has no estimate here, and may be what limits this step."], "run_times": ["a search for a fragment's layers with the learned potential PET-MAD (198 atoms): 7,000 s on 16 vCPUs (AMD EPYC).", "anneals by molecular dynamics, and relaxations with a learned potential, and not DFT (128 atoms): 88 s on one shared H100.", "relaxations with a learned potential, and not DFT (128 atoms): 2 s on one shared H100.", "rev-vdW-DF2 relaxation of a slab in our DFT code, 4 runs (128 atoms): 254 to 761 s each on 16 vCPUs (AMD EPYC).", "rev-vdW-DF2 single point on a slab in our DFT code, with a search for lower electronic states, 3 runs (128 to 132 atoms): 129 to 590 s each on 16 vCPUs (AMD EPYC, Intel Xeon).", "a search for a fragment's poses with the learned potential PET-MAD (104 atoms): 125 s on 16 vCPUs (Intel Xeon).", "a search for a step's saddles with the learned potential PET-MAD, 2 runs (104 to 132 atoms): 1,583 to 2,804 s each on 16 vCPUs (Intel Xeon).", "a search for a fragment's poses among spectators with the learned potential PET-MAD (132 atoms): 639 s on 16 vCPUs (Intel Xeon).", "rev-vdW-DF2 search for a saddle and its ends in our DFT code, with the learned potential PET-MAD choosing the steps (132 atoms): 2,677 s on 16 vCPUs (Intel Xeon).", "r²SCAN+rVV10 single point on a slab in our DFT code, with a search for lower electronic states, 2 runs (128 to 132 atoms): 284 to 337 s each on 16 vCPUs (AMD EPYC).", "optB88-vdW single point on a slab in our DFT code, with a search for lower electronic states, 2 runs (128 to 132 atoms): 104 to 144 s each on 16 vCPUs (AMD EPYC, Intel Xeon).", "RPBE single point on a slab in our DFT code, with a search for lower electronic states, 2 runs (128 to 132 atoms): 68 to 75 s each on 16 vCPUs (AMD EPYC, Intel Xeon).", "rev-vdW-DF2 force constants of an adsorbate by finite differences in our DFT code (132 atoms): 902 s on 16 vCPUs (AMD EPYC)."]}